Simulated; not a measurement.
{"material": "monolayer WSSe (Se side down) on PdTe₂", "family": "contacts to monolayer semiconductors", "design": {"channel": "Se-down-WSSe", "contact": "PdTe2", "face": null}, "system": "monolayer WSSe (Se side down) on PdTe₂", "channel": "WSSe (Se side down)", "contact": "PdTe₂", "contact_structure": "1T", "contact_face": "(0001)", "method": "One unstrained sheet on a slab of the contact, relaxed in r²SCAN+rVV10 by our DFT code, with 0.1 eV of Gaussian smearing, from a structure that the learned potential PET-MAD had chosen and relaxed. The free sheet's HSE06 band edges, with spin–orbit shifts from r²SCAN in VASP, are placed by the electrostatic potential at the sheet's innermost atoms. The values are the cells' weighted mean.", "check_against_measurements": {"summary": "Against published spectra of 18 monolayers on clean conductors (such as those of Bruix et al.), hole barriers were 0.20 eV off (root mean square, and 0.64 at worst), and the change from one channel to another 0.13 eV off, while three monolayer transistors' electron barriers (Xing et al. and Liu et al.) were 0.16 to 0.63 eV under the calculated ones. The change from one contact to another is much less sure: in those spectra it was 0.23 eV off, no better than predicting no change (0.20), and in devices, mostly of thicker flakes that were calculated as one sheet, it was 0.34 eV off against 0.42, a gain that rests on one laboratory's series, with only 5 of 14 large calculated changes measured at half their size or more. One more measured contact gave no result, as its relaxation didn't settle. A later comparison, with one spectrum each of MoSSe, WSSe, PtTe₂, phosphorene, arsenene and PbI₂ (such as that of Sakano et al.), was worse: their hole barriers were 0.38 eV off (0.73 for phosphorene), and a change of channel 0.41 eV, against 0.73 for predicting none. Beyond those, only the dichalcogenides of Mo and W, PtSe₂, InSe and GaSe were compared. The other properties, the metallic compounds and most of the other contacts weren't.", "properties": {"electron barrier": {"bar": "missed, with an error of 0.23 eV in a change of contact in spectra, against 0.20 for predicting no change, though it met the bar in devices and, over all the spectra, for a change of channel", "least_change_taken_as_resolved": "0.45 eV"}, "hole barrier": {"bar": "missed, with an error of 0.23 eV in a change of contact in spectra, against 0.20 for predicting no change, though it met the bar in devices and, over all the spectra, for a change of channel", "least_change_taken_as_resolved": "0.45 eV"}}, "failed": {"a barrier's change between two contacts, against spectra": "an error in a change of 0.23 eV, against a bar of 0.40 and 0.20 for predicting no change, though it beat that against devices"}}, "limits": "This is an ideal, clean and static contact to an undoped sheet, unlike a metal that is evaporated straight onto one. The free sheet's edges are moved rigidly, which leaves out the contact's screening of the gap and the mixing of their states. Barriers read from transistors can be far lower. Only pure Fe, Co and Ni have spin, and no charge density wave is looked for. The sheet can shift one thin slab's work function by up to about 0.3 eV.", "notes": ["its edges are moved with the potential at its middle, so once carriers enter a band that lies on one side, the barriers can be off by about 0.3 eV"], "definitions": "The electron barrier is the sheet's conduction edge less the Fermi level, and the hole barrier the Fermi level less its valence edge. The spacing is between the two facing planes of atoms. The work of separation parts the two without letting either relax.", "free_sheet": {"structure": "Janus 2H", "lattice_A": [3.233, 3.233], "ionisation_energy_eV": 5.216, "electron_affinity_eV": 3.286}, "values": {"electron_barrier_eV": 1.365, "hole_barrier_eV": 0.565, "work_function_of_slab_underside_eV": 4.798, "vacuum_level_change_on_adding_sheet_eV": 0.578, "rigid_work_of_separation_J_per_m2": 0.284, "spacing_between_outer_planes_A": 3.544}, "cells": [{"contact_thickness": "2 layers", "contact_strains": [-0.0022, -0.0022], "area_A2": 226.3, "weight": 1, "values": {"electron_barrier_eV": 1.365, "hole_barrier_eV": 0.565, "work_function_of_slab_underside_eV": 4.798, "vacuum_level_change_on_adding_sheet_eV": 0.578, "rigid_work_of_separation_J_per_m2": 0.284, "spacing_between_outer_planes_A": 3.544}, "largest_force_eV_per_A": 0.007, "structure_from_learned_potential": {"cell_A": [[16.165, 0.0, 0.0], [-8.082, 13.999, 0.0], [0.0, 0.0, 28.943]], "symbols": ["W", "S", "Se", "W", "S", "Se", "W", "S", "Se", "W", "S", "Se", "W", "S", "Se", "W", "S", "Se", "W", "S", "Se", "W", "S", "Se", "W", "S", "Se", "W", "S", "Se", "W", "S", "Se", "W", "S", "Se", "W", "S", "Se", "W", "S", "Se", "W", "S", "Se", "W", "S", "Se", "W", "S", "Se", "W", "S", "Se", "W", "S", "Se", "W", "S", "Se", "W", "S", "Se", "W", "S", "Se", "W", "S", "Se", "W", "S", "Se", "W", "S", "Se", "Te", "Te", "Te", "Te", "Te", "Te", "Te", "Te", "Te", "Te", "Te", "Te", "Te", "Te", "Te", "Te", "Pd", "Pd", "Pd", "Pd", "Pd", "Pd", "Pd", "Pd", "Pd", "Pd", "Pd", "Pd", "Pd", "Pd", "Pd", "Pd", "Te", "Te", "Te", "Te", "Te", "Te", "Te", "Te", "Te", "Te", "Te", "Te", "Te", "Te", "Te", "Te", "Te", "Te", "Te", "Te", "Te", "Te", "Te", "Te", "Te", "Te", "Te", "Te", "Te", "Te", "Te", "Te", "Pd", "Pd", "Pd", "Pd", "Pd", "Pd", "Pd", "Pd", "Pd", "Pd", "Pd", "Pd", "Pd", "Pd", "Pd", "Pd", "Te", "Te", "Te", "Te", "Te", "Te", "Te", "Te", "Te", "Te", "Te", "Te", "Te", "Te", "Te", "Te"], "positions_A": [[6.851, 5.37, 20.323], [6.877, 7.224, 21.874], [6.821, 7.25, 18.645], [5.235, 8.169, 20.386], [5.255, 10.046, 21.906], [5.213, 10.022, 18.679], [3.619, 10.968, 20.388], [3.622, 12.862, 21.877], [3.617, 12.799, 18.648], [2.003, 13.767, 20.327], [2.002, 15.651, 21.827], [2.006, 15.613, 18.596], [0.386, 16.568, 20.286], [0.399, 18.427, 21.826], [0.371, 18.445, 18.594], [10.085, 5.369, 20.288], [10.084, 7.223, 21.838], [10.089, 7.251, 18.608], [8.468, 8.169, 20.319], [8.48, 10.034, 21.854], [8.456, 10.036, 18.624], [6.852, 10.969, 20.34], [6.857, 12.845, 21.854], [6.847, 12.822, 18.625], [5.235, 13.768, 20.321], [5.225, 15.641, 21.839], [5.252, 15.628, 18.609], [3.62, 16.568, 20.289], [3.605, 18.427, 21.829], [3.642, 18.446, 18.597], [13.32, 5.37, 20.329], [13.293, 7.224, 21.88], [13.355, 7.25, 18.652], [11.703, 8.169, 20.323], [11.69, 10.035, 21.857], [11.721, 10.035, 18.628], [10.085, 10.969, 20.312], [10.085, 12.836, 21.841], [10.088, 12.835, 18.611], [8.469, 13.769, 20.312], [8.463, 15.625, 21.855], [8.478, 15.649, 18.626], [6.853, 16.57, 20.322], [6.831, 18.419, 21.879], [6.884, 18.458, 18.651], [16.552, 5.37, 20.391], [16.538, 7.227, 21.943], [16.573, 7.247, 18.716], [14.936, 8.169, 20.392], [14.917, 10.047, 21.91], [14.962, 10.02, 18.684], [13.319, 10.968, 20.344], [13.314, 12.847, 21.856], [13.329, 12.82, 18.627], [11.702, 13.768, 20.312], [11.71, 15.626, 21.854], [11.695, 15.648, 18.624], [10.086, 16.569, 20.341], [10.087, 18.414, 21.907], [10.086, 18.464, 18.681], [19.784, 5.37, 20.387], [19.801, 7.227, 21.939], [19.765, 7.248, 18.712], [18.168, 8.169, 20.43], [18.169, 10.053, 21.941], [18.169, 10.012, 18.713], [16.553, 10.968, 20.39], [16.549, 12.863, 21.878], [16.558, 12.798, 18.649], [14.936, 13.767, 20.321], [14.946, 15.642, 21.837], [14.924, 15.626, 18.606], [13.318, 16.569, 20.319], [13.341, 18.42, 21.874], [13.29, 18.457, 18.645], [12.134, 0.012, 15.11], [10.108, 3.5, 15.121], [8.082, 0.012, 15.11], [8.1, 6.997, 15.111], [6.075, 3.489, 15.111], [4.038, -0.004, 15.093], [6.089, 10.512, 15.093], [4.063, 6.99, 15.093], [2.026, 3.474, 15.092], [0.013, -0.005, 15.093], [2.027, 10.518, 15.092], [-0.01, 6.99, 15.092], [-2.023, 3.488, 15.11], [-2.037, 10.512, 15.093], [-4.05, 6.997, 15.11], [-6.057, 10.508, 15.093], [10.109, 1.169, 13.739], [8.092, 4.664, 13.74], [6.068, 1.166, 13.728], [6.076, 8.165, 13.731], [4.052, 4.658, 13.731], [2.026, 1.16, 13.708], [4.052, 11.672, 13.73], [2.027, 8.165, 13.734], [0.002, 4.659, 13.73], [14.15, 1.166, 13.728], [0.002, 11.672, 13.73], [-2.023, 8.165, 13.731], [12.126, 4.664, 13.739], [-4.04, 11.668, 13.708], [10.109, 8.165, 13.728], [8.093, 11.668, 13.708], [2.027, 12.836, 12.376], [8.09, 2.334, 12.377], [-2.013, 12.836, 12.362], [6.071, 5.832, 12.377], [4.051, 2.333, 12.362], [-6.056, 12.833, 12.343], [4.05, 9.334, 12.377], [2.027, 5.831, 12.377], [0.003, 2.333, 12.362], [6.067, 12.836, 12.361], [0.005, 9.334, 12.377], [-2.017, 5.832, 12.376], [12.128, 2.334, 12.377], [-4.037, 9.33, 12.362], [10.109, 5.831, 12.378], [8.091, 9.33, 12.362], [12.124, 0.0, 9.737], [10.103, 3.5, 9.737], [8.082, 0.0, 9.737], [8.082, 7.0, 9.737], [6.062, 3.5, 9.737], [4.041, 0.0, 9.737], [6.062, 10.5, 9.737], [4.041, 7.0, 9.737], [2.021, 3.5, 9.737], [0.0, 0.0, 9.737], [2.021, 10.5, 9.737], [0.0, 7.0, 9.737], [-2.021, 3.5, 9.737], [-2.021, 10.5, 9.737], [-4.041, 7.0, 9.737], [-6.062, 10.5, 9.737], [10.103, 1.167, 8.384], [8.082, 4.666, 8.384], [6.062, 1.167, 8.384], [6.062, 8.166, 8.384], [4.041, 4.666, 8.384], [2.021, 1.167, 8.384], [4.041, 11.666, 8.384], [2.021, 8.166, 8.384], [0.0, 4.666, 8.384], [14.144, 1.167, 8.384], [0.0, 11.666, 8.384], [-2.021, 8.166, 8.384], [12.124, 4.666, 8.384], [-4.041, 11.666, 8.384], [10.103, 8.166, 8.384], [8.082, 11.666, 8.384], [2.021, 12.833, 7.0], [8.082, 2.333, 7.0], [-2.021, 12.833, 7.0], [6.062, 5.833, 7.0], [4.041, 2.333, 7.0], [-6.062, 12.833, 7.0], [4.041, 9.333, 7.0], [2.021, 5.833, 7.0], [0.0, 2.333, 7.0], [6.062, 12.833, 7.0], [0.0, 9.333, 7.0], [-2.021, 5.833, 7.0], [12.124, 2.333, 7.0], [-4.041, 9.333, 7.0], [10.103, 5.833, 7.0], [8.082, 9.333, 7.0]]}, "structure_after_dft": {"cell_A": [[16.165, 0.0, 0.0], [-8.082, 13.999, 0.0], [0.0, 0.0, 28.943]], "symbols": ["W", "S", "Se", "W", "S", "Se", "W", "S", "Se", "W", "S", "Se", "W", "S", "Se", "W", "S", "Se", "W", "S", "Se", "W", "S", "Se", "W", "S", "Se", "W", "S", "Se", "W", "S", "Se", "W", "S", "Se", "W", "S", "Se", "W", "S", "Se", "W", "S", "Se", "W", "S", "Se", "W", "S", "Se", "W", "S", "Se", "W", "S", "Se", "W", "S", "Se", "W", "S", "Se", "W", "S", "Se", "W", "S", "Se", "W", "S", "Se", "W", "S", "Se", "Te", "Te", "Te", "Te", "Te", "Te", "Te", "Te", "Te", "Te", "Te", "Te", "Te", "Te", "Te", "Te", "Pd", "Pd", "Pd", "Pd", "Pd", "Pd", "Pd", "Pd", "Pd", "Pd", "Pd", "Pd", "Pd", "Pd", "Pd", "Pd", "Te", "Te", "Te", "Te", "Te", "Te", "Te", "Te", "Te", "Te", "Te", "Te", "Te", "Te", "Te", "Te", "Te", "Te", "Te", "Te", "Te", "Te", "Te", "Te", "Te", "Te", "Te", "Te", "Te", "Te", "Te", "Te", "Pd", "Pd", "Pd", "Pd", "Pd", "Pd", "Pd", "Pd", "Pd", "Pd", "Pd", "Pd", "Pd", "Pd", "Pd", "Pd", "Te", "Te", "Te", "Te", "Te", "Te", "Te", "Te", "Te", "Te", "Te", "Te", "Te", "Te", "Te", "Te"], "positions_A": [[6.854, 5.37, 20.292], [6.882, 7.228, 21.837], [6.82, 7.247, 18.609], [5.238, 8.17, 20.35], [5.262, 10.05, 21.864], [5.208, 10.02, 18.639], [3.621, 10.97, 20.351], [3.627, 12.865, 21.838], [3.612, 12.802, 18.61], [2.004, 13.77, 20.293], [2.004, 15.652, 21.796], [2.005, 15.618, 18.563], [0.388, 16.57, 20.257], [0.4, 18.429, 21.796], [0.373, 18.445, 18.562], [10.087, 5.37, 20.257], [10.086, 7.229, 21.799], [10.088, 7.245, 18.566], [8.47, 8.169, 20.278], [8.484, 10.04, 21.803], [8.453, 10.032, 18.572], [6.854, 10.97, 20.292], [6.864, 12.847, 21.803], [6.841, 12.824, 18.572], [5.237, 13.77, 20.279], [5.23, 15.64, 21.799], [5.245, 15.632, 18.567], [3.62, 16.57, 20.258], [3.607, 18.428, 21.797], [3.637, 18.445, 18.563], [13.319, 5.37, 20.294], [13.292, 7.228, 21.84], [13.354, 7.247, 18.612], [11.703, 8.169, 20.28], [11.689, 10.04, 21.805], [11.722, 10.031, 18.574], [10.087, 10.97, 20.258], [10.087, 12.836, 21.783], [10.087, 12.836, 18.55], [8.47, 13.77, 20.257], [8.466, 15.622, 21.804], [8.475, 15.654, 18.573], [6.853, 16.57, 20.28], [6.832, 18.416, 21.839], [6.88, 18.461, 18.611], [16.552, 5.37, 20.352], [16.536, 7.226, 21.904], [16.574, 7.249, 18.683], [14.936, 8.17, 20.353], [14.913, 10.05, 21.866], [14.966, 10.02, 18.642], [13.32, 10.97, 20.294], [13.31, 12.848, 21.805], [13.334, 12.823, 18.574], [11.704, 13.77, 20.258], [11.708, 15.623, 21.804], [11.699, 15.654, 18.573], [10.087, 16.57, 20.293], [10.087, 18.409, 21.864], [10.086, 18.47, 18.64], [19.786, 5.37, 20.351], [19.804, 7.226, 21.902], [19.764, 7.249, 18.682], [18.17, 8.17, 20.398], [18.17, 10.057, 21.904], [18.169, 10.012, 18.683], [16.553, 10.97, 20.353], [16.547, 12.865, 21.839], [16.561, 12.801, 18.612], [14.937, 13.77, 20.28], [14.943, 15.641, 21.799], [14.929, 15.631, 18.566], [13.32, 16.57, 20.279], [13.342, 18.417, 21.837], [13.294, 18.46, 18.609], [12.131, 0.012, 15.062], [10.103, 3.5, 15.075], [8.075, 0.013, 15.062], [8.096, 7.0, 15.063], [6.069, 3.488, 15.063], [4.033, -0.004, 15.053], [6.084, 10.512, 15.051], [4.057, 6.99, 15.048], [2.02, 3.474, 15.05], [0.007, -0.005, 15.053], [2.021, 10.517, 15.048], [-0.016, 6.989, 15.046], [-2.028, 3.487, 15.062], [-2.043, 10.512, 15.05], [-4.056, 6.999, 15.062], [-6.063, 10.508, 15.053], [10.103, 1.171, 13.686], [8.086, 4.664, 13.686], [6.06, 1.166, 13.676], [6.071, 8.167, 13.68], [4.045, 4.658, 13.68], [2.021, 1.16, 13.664], [4.047, 11.674, 13.68], [2.021, 8.166, 13.687], [-0.004, 4.657, 13.679], [14.146, 1.165, 13.675], [-0.005, 11.674, 13.68], [-2.03, 8.167, 13.679], [12.12, 4.664, 13.685], [-4.047, 11.669, 13.664], [10.103, 8.168, 13.675], [8.088, 11.669, 13.664], [2.021, 12.837, 12.341], [8.083, 2.334, 12.34], [-2.023, 12.835, 12.328], [6.066, 5.831, 12.341], [4.042, 2.33, 12.328], [-6.062, 12.833, 12.313], [4.044, 9.334, 12.343], [2.021, 5.83, 12.343], [-0.001, 2.33, 12.327], [6.064, 12.835, 12.327], [-0.002, 9.334, 12.343], [-2.025, 5.831, 12.34], [12.123, 2.334, 12.34], [-4.045, 9.334, 12.327], [10.103, 5.832, 12.34], [8.085, 9.334, 12.327], [12.124, 0.0, 9.841], [10.103, 3.5, 9.841], [8.082, 0.0, 9.841], [8.082, 7.0, 9.841], [6.062, 3.5, 9.841], [4.041, 0.0, 9.841], [6.062, 10.5, 9.841], [4.041, 7.0, 9.841], [2.021, 3.5, 9.841], [0.0, 0.0, 9.841], [2.021, 10.5, 9.841], [0.0, 7.0, 9.841], [-2.021, 3.5, 9.841], [-2.021, 10.5, 9.841], [-4.041, 7.0, 9.841], [-6.062, 10.5, 9.841], [10.103, 1.167, 8.498], [8.082, 4.666, 8.498], [6.062, 1.167, 8.498], [6.062, 8.166, 8.498], [4.041, 4.666, 8.498], [2.021, 1.167, 8.498], [4.041, 11.666, 8.498], [2.021, 8.166, 8.498], [0.0, 4.666, 8.498], [14.144, 1.167, 8.498], [0.0, 11.666, 8.498], [-2.021, 8.166, 8.498], [12.124, 4.666, 8.498], [-4.041, 11.666, 8.498], [10.103, 8.166, 8.498], [8.082, 11.666, 8.498], [2.021, 12.833, 7.116], [8.082, 2.333, 7.116], [-2.021, 12.833, 7.116], [6.062, 5.833, 7.116], [4.041, 2.333, 7.116], [-6.062, 12.833, 7.116], [4.041, 9.333, 7.116], [2.021, 5.833, 7.116], [0.0, 2.333, 7.116], [6.062, 12.833, 7.116], [0.0, 9.333, 7.116], [-2.021, 5.833, 7.116], [12.124, 2.333, 7.116], [-4.041, 9.333, 7.116], [10.103, 5.833, 7.116], [8.082, 9.333, 7.116]]}}], "notes_on_the_results": {"notes": ["the sheet is polar, so its ionisation energy and affinity are those of the side that faces the contact; on the free sheet's far side the vacuum level differs from that side's by +0.71 eV, in r²SCAN"]}, "run_times": ["starting structure from the learned potential PET-MAD (171 atoms): 31 s on 16 vCPUs (Intel Xeon).", "r²SCAN+rVV10 relaxation in our DFT code (171 atoms): 2,352 s on 60 vCPUs (AMD EPYC).", "r²SCAN+rVV10 single point in our DFT code (171 atoms): 414 s on 60 vCPUs (AMD EPYC).", "r²SCAN+rVV10 single points on the whole and its two parts in our DFT code (171 atoms): 778 s on 60 vCPUs (AMD EPYC)."]}